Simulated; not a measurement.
{"formula": "Ba3ZnNb2O9", "space_group": "P-3m1", "property": "point defect", "of": {"defect": "Nb on Zn's site"}, "method": {"name": "HSE06 supercell at one k-point, with the atoms held where r²SCAN left them after a search in PBEsol, and corrected for its size", "program": "VASP 6.6.1, with our DFT code for the band gap and the permittivities, and pydefect 0.10.1 for the correction"}, "notes": ["Charges from +3 to −3 were calculated, in a supercell of 90 atoms whose images lie 10.0 Å apart. There, at one mean-value k-point, away from Γ, VASP relaxed 27 defect structures with PBEsol, and then, with r²SCAN, the best at each charge that the defect held. A relaxation stops, often at its first step in the second functional, once it is predicted to gain under 4 meV more in the first or 8 meV in the second, and that gain is counted. One that runs out of steps may have up to 50 meV left. The size correction (after Kumagai and Oba) uses a static permittivity of 36 to 60 by axis.", "Each charge's spin was chosen at a k-point that splits degenerate levels, and in PBEsol unless another came close there, so a higher one may be the true one. Only the nearest neighbours are listed, so longer bonds may be left out.", "In such a compound of Nb, HSE06's gap may be too wide as well as too narrow, and the levels' depths err with it.", "The remaining notes are on the crystal's structure and ground state.", "In a wide-gap oxide of Ti, V, Nb, Ta, Mo or W, the gap in r²SCAN is typically 0 to 15% below the measured edge of absorption, by our tests."], "caution": "Some of these results are doubtful; see the notes after them.", "values": {"host_band_gap_eV": 4.35, "stable_charges": null, "transition_levels": [{"charges": "+3/+2", "above_valence_band_eV": 3.72, "below_conduction_band_eV": 0.63}, {"charges": "+2/0", "above_valence_band_eV": 3.85, "below_conduction_band_eV": 0.5}, {"charges": "0/-1", "above_valence_band_eV": null, "below_conduction_band_eV": null}]}, "structure": {"cell": {"a": 5.789, "c": 7.11}, "sites": [["Ba", "1a", 0, 0, 0], ["Ba", "2d", "1/3", "2/3", 0.3352], ["Zn", "1b", 0, 0, 0.5], ["Nb", "2d", "1/3", "2/3", 0.8227], ["O", "3e", 0.5, 0, 0], ["O", "6i", 0.1722, 0.8278, 0.6757]], "relaxed_in": "r²SCAN", "starting_structure": "a calculated one from the Materials Project"}, "ground_state": {"method": "r²SCAN", "program": "our DFT code", "energy_above_hull_meV_per_atom": 0, "magnetic_order": "none"}, "notes_on_the_results": {"notes": ["VASP then ran HSE06 on eight of the defect's structures and on the perfect cell, with the atoms held. Those are the states that were stable in r²SCAN or might become so, with any other spin that lay lowest in PBEsol but that neither of the two could hold, and the hybrid hasn't tested any other charge. The valence-band top is the perfect cell's highest level, moved by r²SCAN's step from its k-point to the true top, and the gap of 4.4 eV is HSE06's by our DFT code.", "A carrier is widely spread in the hybrid. In so small a cell its exchange with itself and the size correction then make its level too deep, so that isn't settled.", "A charge of −2 or −3 isn't counted, since its last carriers are probably the band's own, which only so small a cell holds near the defect.", "As the Fermi level rises through the gap, the defect's charge seems to go from +3 to +2, then 0, then −1, then −2, then −3. (+3/+2) lies 3.72 eV above the valence-band top and 0.63 eV below the conduction-band bottom. (+2/0) lies 3.85 eV above the valence-band top and 0.50 eV below the conduction-band bottom. It takes more than one electron at once, but there the charge +1 lies 0.01 eV higher, so near that a negative U isn't shown. (0/−1) isn't settled, and came out 4.09 eV above the valence-band top and 0.26 eV below the conduction-band bottom. (−1/−2) isn't settled, and came out 4.13 eV above the valence-band top and 0.22 eV below the conduction-band bottom. (−2/−3) isn't settled, and came out 4.20 eV above the valence-band top and 0.15 eV below the conduction-band bottom.", "Counting from the valence-band top, the study from r²SCAN's energies, in the same gap, has (+3/0) at 3.71 eV.", "At a charge of +3, it has 6 O at 2.01 Å, where Zn had 6 O at 2.13 Å. At a charge of +2, with one unpaired electron and 51% of the atoms' spin on one Nb, it has 6 O at 2.00 to 2.05 Å, where Zn had 6 O at 2.13 Å. At a charge of 0, with three unpaired electrons and 36% of the atoms' spin on one Nb, it has 6 O at 2.06 Å, where Zn had 6 O at 2.13 Å. At a charge of −1, with two unpaired electrons and 32% of the atoms' spin on one Nb, it has 6 O at 2.06 Å, where Zn had 6 O at 2.13 Å. At a charge of −2, with one unpaired electron and 47% of the atoms' spin on four Nb, it has 6 O at 2.05 Å, where Zn had 6 O at 2.13 Å.", "At a charge of −1, −2 and −3 a carrier has a wide orbital, which in so small a cell gains up to 0.11 eV too much by exchange with itself, so it may be bound that much less.", "Where Nb has a partly filled d or f shell, its levels are less sure, since its structures and spins come from semilocal functionals, and a hybrid too can misplace such a shell. That near the conduction-band bottom, and at so high a charge, (−1/−2) and (−2/−3) may not lie in the gap at all, given the error of the correction for the cell's size."], "on_the_method": {"known_error": "This sort of defect wasn't checked systematically, but donors' levels deeper than 0.1 eV were 0.3 eV from measured ones on average, and anion vacancies' 0.5 eV."}}, "run_times": {"this_property": ["Our DFT code, r²SCAN single point (15 atoms, 4×4×4 k-mesh): 7 s on 4 vCPUs (AMD EPYC).", "Our DFT code, HSE06 single point with band energies (15 atoms, 36 k-points, bands at 2 k-points): 39 s on 16 vCPUs (AMD EPYC).", "Our DFT code, r²SCAN single point with band energies (15 atoms, 100 k-points, bands at 4 k-points): 12 s on 4 vCPUs (AMD EPYC).", "Our DFT code, r²SCAN DFPT Γ-point phonons, permittivity and Born charges with their ground state (15 atoms, 4×4×4 k-mesh, further k-points of its own for the field's response): 24 s on 16 vCPUs (AMD EPYC).", "pydefect, finite-size charge corrections, 41 runs: 2 to 5 s each on 4 vCPUs, summing to 1.7 min.", "Its runs, timed or not, include those on the perfect crystal, and the semilocal search for the defect's structures."]}}